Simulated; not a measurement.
{"formula": "HgBeS2", "space_group": "Pna2_1", "property": "point defect", "of": {"defect": "interstitial Be"}, "method": {"name": "DD-RSH-CAM supercell at one k-point, with the atoms held where r²SCAN left them after a search in PBEsol, and corrected for its size", "program": "VASP 6.6.1, with our DFT code for the band gap and the permittivities, and pydefect 0.10.1 for the correction"}, "notes": ["Charges from +2 to 0 were calculated, in a supercell of 64 atoms whose images lie 11.8 Å apart. There, at one mean-value k-point, away from Γ, VASP relaxed seven defect structures with PBEsol, and then, with r²SCAN, the best at each charge that the defect held. A relaxation stops, often at its first step in the second functional, once it is predicted to gain under 4 meV more in the first or 8 meV in the second, and that gain is counted. One that runs out of steps may have up to 50 meV left. The size correction (after Kumagai and Oba) uses a static permittivity of 12.7 to 13.5 by axis.", "VASP then ran DD-RSH-CAM on four of the defect's structures and on the perfect cell, with the atoms held. Those are the states that were stable in r²SCAN or might become so, and the hybrid hasn't tested any other charge. The valence-band top is the perfect cell's highest level, moved by r²SCAN's step from its k-point to the true top, and the gap of 2.9 eV is DD-RSH-CAM's by our DFT code. These values leave out spin–orbit coupling, which hardly changes the ground state's gap. DD-RSH-CAM's share of exact exchange falls from 100% at short range to 15% at long range, which is the inverse of the crystal's electronic permittivity, and is half way between at 0.4 Å.", "Each charge's spin was chosen at a k-point that splits degenerate levels, and in PBEsol unless another came close there, so a higher one may be the true one. Only its likeliest places were calculated, so a lower one may have been missed. Only the nearest neighbours are listed, so longer bonds may be left out.", "The remaining notes are on the crystal's structure and ground state.", "The gap in r²SCAN is typically 20 to 30% too narrow, by our tests."], "caution": "Some of these results are doubtful; see the notes after them.", "structure": {"cell": {"a": 6.446, "b": 7.65, "c": 6.249}, "sites": [["Hg", "4a", 0.0867, 0.1249, 0], ["Be", "4a", 0.0701, 0.6254, 0.0065], ["S", "4a", 0.0507, 0.5936, 0.6683], ["S", "4a", 0.1122, 0.1553, 0.5956]], "relaxed_in": "r²SCAN", "starting_structure": "a calculated one from the Alexandria database"}, "values": {"host_band_gap_eV": 2.95, "stable_charges": [2, 1, 0], "further_charges_may_be_stable": true, "transition_levels": [{"charges": "+2/+1", "above_valence_band_eV": 2.25, "below_conduction_band_eV": 0.7}, {"charges": "+1/0", "above_valence_band_eV": 2.25, "below_conduction_band_eV": 0.69}]}, "ground_state": {"method": "r²SCAN", "program": "our DFT code", "energy_above_hull_meV_per_atom": 44, "magnetic_order": "none"}, "notes_on_the_results": {"notes": ["As the Fermi level rises through the gap, the defect's charge goes from +2 to +1, then 0. (+2/+1) lies 2.25 eV above the valence-band top and 0.70 eV below the conduction-band bottom. (+1/0) lies 2.25 eV above the valence-band top and 0.69 eV below the conduction-band bottom. No negative state was found to be stable in the gap.", "Counting from the valence-band top, the study from r²SCAN's energies, in HSE06's gap of 2.6 eV, has (+2/+1) at 1.76 eV; (+1/0) unsettled at 2.11 eV. That puts (+2/+1) 0.82 eV below HSE06's conduction-band bottom. That study's energy at a charge of +1 isn't plain r²SCAN's, whose self-interaction tends to spread a carrier. The trapped electron's energy is taken from its orbital, as calculated in the same structure without that carrier. Not all of that study's levels are settled.", "At a charge of +2, it has 3 S at 2.01 to 2.04 Å, and one Hg atom has moved 0.9 Å away from it. At a charge of +1, with one unpaired electron and 53% of the atoms' spin on one Hg and one S, it has 3 S at 2.09 Å and 1 Hg at 2.36 Å, and one Hg atom has moved 0.7 Å away from it. At a charge of 0, it has 3 S at 2.14 Å and 1 Hg at 2.23 Å.", "With self-interaction taken out, the study in r²SCAN traps an electron 0.82 eV from the conduction-band bottom, at a charge of +1. Methods can differ by half an eV or more on such a carrier, even on one structure.", "No run was made at a negative charge, since the search stops where PBEsol shows no level of the defect's own for more electrons, so such a state isn't ruled out.", "The charge +1 is stable by only 0.01 eV, which is within this method's error, so it may not be stable at all."], "on_the_method": {"known_error": "This sort of defect wasn't checked systematically, but donors' levels deeper than 0.1 eV were 0.4 eV from measured ones on average, and anion vacancies' 0.2 eV."}}, "run_times": {"this_property": ["Our DFT code, r²SCAN DFPT permittivity and Born charges with their ground state (16 atoms, 54 k-points, further k-points of its own for the field's response): 35 s on 16 vCPUs (AMD EPYC).", "Our DFT code, RPA@r²SCAN dielectric matrix at one q-point with its ground state (16 atoms, 2 k-points, 1,285 empty bands, 150 eV screening cutoff): 27 s on 16 vCPUs (AMD EPYC).", "Our DFT code, DD-RSH-CAM single point (16 atoms, 36 k-points): 72 s on 16 vCPUs (AMD EPYC).", "Our DFT code, r²SCAN single point (16 atoms, 36 k-points): 13 s on 4 vCPUs (AMD EPYC).", "Our DFT code, HSE06 single point (16 atoms, 36 k-points): 59 s on 16 vCPUs (AMD EPYC).", "Our DFT code, r²SCAN single point with band energies (16 atoms, 64 k-points, bands at 4 k-points): 16 s on 4 vCPUs (AMD EPYC).", "Our DFT code, r²SCAN DFPT Γ-point phonons, permittivity and Born charges with their ground state (16 atoms, 54 k-points, further k-points of its own for the field's response): 54 s on 16 vCPUs (AMD EPYC).", "pydefect, finite-size charge corrections, 14 runs: 2 to 3 s each on 4 vCPUs (AMD EPYC), summing to 31 s.", "Its runs, timed or not, include those on the perfect crystal, and the semilocal search for the defect's structures."]}}